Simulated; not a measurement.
{"formula": "BeSiN2", "space_group": "Pna2_1", "property": "point defect", "of": {"defect": "C on N's site", "site": ["N", "4a", 0.0791, 0.6221, 0.374]}, "method": {"name": "HSE06 supercell at one k-point, with the atoms held where r²SCAN left them after a search in PBEsol, and corrected for its size", "program": "VASP 6.6.1, with our DFT code for the band gap and the permittivities, and pydefect 0.10.1 for the correction", "known_error": "Only two deep acceptors' levels were checked, which were 0.06 and 0.13 eV deeper than measured."}, "notes": ["Only the nearest neighbours are listed, so longer bonds may be left out.", "The remaining notes are on the crystal's structure and ground state.", "The gap in r²SCAN is typically 20 to 30% too narrow, by our tests."], "caution": "Some of these results are doubtful; see the notes after them.", "values": {"host_band_gap_eV": 6.5, "stable_charges": [1, 0, -1], "transition_levels": [{"charges": "+1/0", "above_valence_band_eV": 0.67, "below_conduction_band_eV": 5.83}, {"charges": "0/-1", "above_valence_band_eV": 2.04, "below_conduction_band_eV": 4.47}]}, "structure": {"cell": {"a": 4.971, "b": 5.741, "c": 4.673}, "sites": [["Be", "4a", 0.083, 0.1253, 0], ["Si", "4a", 0.0851, 0.6251, -0.0003], ["N", "4a", 0.0847, 0.1281, 0.3795], ["N", "4a", 0.0791, 0.6221, 0.374]], "relaxed_in": "r²SCAN", "starting_structure": "a measured one from the Crystallography Open Database"}, "ground_state": {"method": "r²SCAN", "program": "our DFT code", "energy_above_hull_meV_per_atom": 0, "magnetic_order": "none"}, "notes_on_the_results": {"notes": ["Charges from +1 to −1 were calculated, in a supercell of 128 atoms whose images lie 11.0 Å apart. There, at one mean-value k-point, away from Γ, VASP relaxed eight defect structures with PBEsol, and then, with r²SCAN, the best at each charge that the defect held. A relaxation stops, often at its first step in the second functional, once it is predicted to gain under 4 meV more in the first or 8 meV in the second, and that gain is counted. One that runs out of steps may have up to 50 meV left. The size correction (after Kumagai and Oba) uses a static permittivity of 8.0 to 9.1 by axis. Of two sites it is on the one that is lowest at a charge of −1, by 0.06 eV in PBEsol. Its other charges were started only there, and on another site its levels may differ.", "VASP then ran HSE06 on three of the defect's structures and on the perfect cell, with the atoms held. Those are the states that were stable in r²SCAN or might become so, and the hybrid hasn't tested any other charge. The valence-band top is the perfect cell's highest level, moved by r²SCAN's step from its k-point to the true top, and the gap of 6.5 eV is HSE06's by our DFT code.", "As the Fermi level rises through the gap, the defect's charge goes from +1 to 0, then −1. (+1/0) lies 0.67 eV above the valence-band top and 5.83 eV below the conduction-band bottom. (0/−1) lies 2.04 eV above the valence-band top and 4.47 eV below the conduction-band bottom.", "Counting from the valence-band top, the study from r²SCAN's energies, in the same gap, has (+1/0) at 0.83 eV; (0/−1) at 2.23 eV.", "At a charge of −1, it has 2 Be at 1.75 Å and 2 Si at 1.75 Å, where N had 2 Si at 1.74 Å and 2 Be at 1.77 Å. At a charge of 0, with one unpaired electron and 53% of the atoms' spin on one C, it has 2 Si at 1.79 Å and 2 Be at 1.82 to 1.90 Å, where N had 2 Si at 1.74 Å and 2 Be at 1.77 Å. At a charge of +1, it has 1 Be at 1.74 Å and 2 Si at 1.83 Å, where N had 2 Si at 1.74 Å and 2 Be at 1.77 Å.", "HSE06 often makes so wide a gap too narrow, by a few tenths of an eV or, in the widest, by over 2 eV, so levels may lie further from one edge or both than is given, and one just inside the true gap may be missed."]}, "run_times": {"this_property": ["Our DFT code, r²SCAN single point (16 atoms, 72 k-points): 4 s on 4 vCPUs (AMD EPYC).", "Our DFT code, HSE06 single point with band energies (16 atoms, 54 k-points, bands at 3 k-points): 18 s on 16 vCPUs (AMD EPYC).", "Our DFT code, r²SCAN single point with band energies (16 atoms, 180 k-points, bands at 4 k-points): 16 s on 4 vCPUs (AMD EPYC).", "Our DFT code, r²SCAN DFPT Γ-point phonons, permittivity and Born charges with their ground state (16 atoms, 72 k-points, further k-points of its own for the field's response): 11 s on 16 vCPUs (AMD EPYC).", "pydefect, finite-size charge corrections, 9 runs: 2 to 3 s each on 4 vCPUs (Intel Xeon), summing to 20 s.", "Its runs, timed or not, include those on the perfect crystal, and the semilocal search for the defect's structures."]}}